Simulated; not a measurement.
{"material": "amorphous SiO₂/largely crystalline HfO₂ with an oxide layer of 75% Ca and 25% Na", "family": "dipole layers between amorphous silica and largely crystalline hafnia", "design": {"dopant": "Ca", "codopant": "Na", "share": 25}, "added_cations_1e14_per_cm2": {"Ca": 5.44, "Na": 1.81}, "method": "Learned potentials made this structure. NEP89 quenched the two films, and PET-MAD relaxed them, and then, with every mass set to 25 u, melted the middle of the stack at 5000 K, held it at 3200 K for 4.5 ps, cooled it to 1400 K in 9 ps and then to 100 K, and relaxed it. r²SCAN at 500 eV (PAW, Γ point, dipole correction) then relaxed it for up to 12 steps, towards 0.12 eV/Å. Atoms tagged 0 stayed where the potentials put them, and those tagged 2 moved as one body. The undoped stacks' and crystalline oxides' values were calculated beforehand in the DFT code, with the same PAW files. A threshold shift is the vacuum step of a blank, which is the same stack with a layer of HfO₂, less this stack's.", "check_against_measurements": "This method missed its check: for six elements, differences between mean shifts were 0.32 V off, where 0.25 was allowed and predicting no change gives 0.44. That supports a large change's direction, and not its size. The other quantities are unchecked. No measured shift was compared for Ca. No measured shift was compared for Na.", "limits": "There is no silicon channel, gate metal or fixed charge, and the layer was put at the interface by hand. The potentials have no explicit long-range electrostatics. PET-MAD's energies favour large dipoles more than r²SCAN's do, so it probably exaggerates differences between layers. The slab's free faces can set its gap. The melt's height is fixed by an assumed volume for each oxide, which the added thickness mostly repeats.", "note": "This is one small glass. Its step scatters from glass to glass by 0.6 to 1.2 V, depending on the layer, so only the mean of many is a prediction. A state's shares are as the DFT code divides it among the atoms, and another division would give other shares.", "zero_of_the_shifts": "The blank only adds HfO₂ to HfO₂, which should shift nothing, yet its vacuum step lies 0.26 ± 0.05 V from that of the stack with no layer, for an unknown cause. So the zero of these shifts is unsure by about that much, and those from the blank were mostly more negative than the measured ones.", "threshold_shift_of_all_cells_V": {"mean": -1.138, "standard_error": 0.086, "cells": 128, "mean_from_the_stack_with_no_layer": -0.874}, "r2SCAN": {"vacuum_step_hafnia_less_silica_eV": -0.288, "slab_gap_eV": 4.383, "highest_filled_state_shares": {"Si": 0.0, "O": 0.95, "Hf": 0.05, "Ca": 0.0, "Na": 0.0}, "lowest_empty_state_shares": {"Si": 0.0, "O": 0.4, "Hf": 0.58, "Ca": 0.01, "Na": 0.01}, "threshold_shift_V": -1.318, "largest_force_left_eV_per_angstrom": 0.12, "dopants": {"Ca": {"effective_coordination_number": 5.34, "oxygen_bond_angstrom": 2.357, "share_of_its_oxygens_on_Si": 0.66, "share_of_its_oxygens_on_Hf": 0.59}, "Na": {"effective_coordination_number": 4.36, "oxygen_bond_angstrom": 2.434, "share_of_its_oxygens_on_Si": 0.11, "share_of_its_oxygens_on_Hf": 1.0}}, "Si_O_Si_bridges": 39, "oxygens_on_one_Si": 18, "O_O_bonds": 0}, "structure_from_the_learned_potentials": {"cell_angstrom": [10.5, 10.5, 29.0], "elements": "Si Si O O Si O O Si O Si Si Si O O O O Si Si O O O O Si O O O O O Si O Si O O O O O Si O Si O Si O O O O O O O O O Si O Si Si Si Si O Si O O O O O Si Si O O O O O O Si O Hf O Hf O O O O O O O O O Hf O Hf Hf O O O O O O Hf Hf O Hf Hf O O O O O O Hf Hf O Hf Hf Hf O O Hf O Hf O O Hf O Hf O O Hf Hf O Hf O O O O O O Hf O O O O Hf O Hf O O Ca O Na O O Ca Ca O Ca Na O O Ca O Ca", "tags": "011000010001101000101101010110100101011010111000000101110001111011010101222121111121211212211212111121122221112122212222222212112221112211221111111111111111111", "positions_angstrom": [[4.136, 7.156, 6.581], [7.944, 0.002, 13.142], [7.653, 3.524, 11.51], [8.192, 3.64, 8.899], [0.783, 10.255, 6.233], [3.46, 0.611, 9.265], [5.888, 6.121, 8.799], [7.209, 7.657, 13.156], [10.328, 5.417, 8.178], [1.398, 2.364, 6.726], [1.23, 7.497, 6.152], [6.516, 5.781, 17.918], [9.446, 10.233, 12.792], [1.045, 3.868, 6.302], [2.855, 2.775, 10.55], [9.166, 0.664, 9.098], [3.33, 0.616, 7.657], [4.938, 7.411, 9.196], [5.776, 7.069, 13.581], [4.761, 0.127, 7.118], [7.232, 3.085, 15.485], [7.665, 7.077, 11.698], [5.347, 4.935, 7.777], [3.171, 0.222, 11.786], [4.253, 4.158, 8.686], [9.65, 3.288, 17.255], [7.31, 9.97, 7.334], [1.366, 6.676, 10.166], [9.095, 6.78, 11.078], [4.71, 5.647, 6.462], [8.778, 3.769, 10.397], [0.608, 2.029, 8.107], [0.932, 1.259, 5.597], [1.127, 0.7, 10.299], [3.703, 7.352, 8.14], [4.376, 4.855, 11.242], [5.804, 9.42, 7.402], [5.437, 2.506, 10.599], [8.51, 10.248, 16.074], [8.168, 1.87, 6.952], [10.466, 1.533, 9.525], [9.794, 10.191, 6.829], [7.728, 0.351, 14.782], [7.176, 1.071, 12.176], [1.721, 5.582, 12.761], [0.265, 6.257, 5.708], [1.03, 7.616, 7.781], [5.348, 8.243, 6.334], [2.071, 10.156, 7.251], [5.714, 8.797, 8.906], [7.937, 3.423, 7.326], [10.021, 2.738, 10.486], [8.584, 0.428, 7.576], [2.701, 1.178, 10.627], [4.247, 3.648, 10.272], [1.316, 6.851, 11.847], [6.418, 3.913, 7.149], [10.377, 4.962, 6.615], [2.784, 7.264, 5.724], [4.307, 7.701, 10.626], [2.107, 8.194, 12.2], [9.347, 5.228, 10.735], [9.958, 9.686, 15.566], [0.256, 6.779, 8.946], [6.472, 2.471, 11.854], [10.236, 7.178, 12.152], [2.973, 2.084, 7.028], [9.472, 7.506, 9.634], [0.846, 8.879, 5.382], [7.873, 8.863, 16.693], [8.918, 4.305, 6.371], [5.778, 2.723, 14.881], [3.437, 0.375, 23.554], [10.057, 7.373, 22.091], [5.923, 2.123, 21.791], [3.624, 5.413, 19.577], [5.92, 5.622, 21.798], [4.461, 7.389, 19.931], [2.159, 3.819, 19.723], [2.325, 5.622, 18.042], [5.106, 1.405, 15.506], [9.664, 5.978, 17.627], [0.672, 9.121, 21.798], [4.774, 3.888, 20.001], [0.669, 5.624, 21.804], [8.803, 5.771, 19.475], [3.147, 5.98, 15.159], [2.144, 2.124, 23.183], [3.777, 0.076, 16.199], [8.685, 3.872, 23.559], [8.646, 2.128, 21.595], [4.898, 9.31, 17.42], [0.993, 2.025, 18.396], [3.399, 2.13, 21.599], [7.137, 9.864, 19.28], [10.056, 3.873, 22.088], [2.928, 1.936, 19.295], [1.843, 0.349, 15.643], [8.46, 4.419, 16.277], [0.805, 4.102, 18.156], [5.922, 9.122, 21.795], [0.011, 8.899, 17.922], [9.936, 4.129, 19.826], [3.397, 9.121, 21.602], [3.435, 3.872, 23.557], [8.643, 5.622, 21.602], [2.143, 5.622, 23.187], [0.69, 0.209, 17.256], [10.013, 0.218, 19.956], [8.993, 9.21, 19.292], [2.142, 9.121, 23.186], [9.45, 7.534, 16.007], [8.685, 0.376, 23.549], [8.684, 7.373, 23.561], [7.392, 9.121, 23.183], [9.783, 7.422, 20.005], [10.06, 0.373, 22.082], [6.244, 3.872, 23.608], [3.394, 5.622, 21.601], [7.394, 2.124, 23.179], [3.434, 7.372, 23.556], [4.81, 0.374, 22.084], [6.246, 0.375, 23.609], [0.994, 3.871, 23.615], [1.202, 5.663, 14.714], [7.392, 5.622, 23.186], [7.092, 6.096, 16.432], [3.477, 4.592, 16.546], [0.997, 0.374, 23.609], [0.994, 7.375, 23.618], [6.244, 7.373, 23.611], [4.822, 3.986, 15.23], [2.53, 0.062, 18.184], [1.539, 4.125, 16.114], [4.806, 3.872, 22.083], [8.646, 9.119, 21.6], [7.084, 6.867, 18.988], [4.561, 0.5, 19.899], [0.672, 2.125, 21.795], [4.806, 7.371, 22.085], [3.701, 2.742, 17.677], [5.305, 9.232, 19.313], [0.738, 7.514, 15.136], [4.918, 5.584, 17.823], [2.498, 8.86, 10.009], [6.869, 9.246, 12.917], [5.864, 2.607, 18.485], [8.962, 0.664, 17.347], [7.384, 4.427, 18.334], [0.857, 9.596, 13.75], [4.428, 5.304, 13.295], [8.272, 7.586, 14.358], [9.078, 2.087, 19.164], [1.86, 8.798, 19.674], [9.675, 5.411, 15.072], [5.736, 2.9, 13.241], [4.41, 8.986, 12.626], [4.098, 9.272, 14.842], [5.803, 8.013, 15.731]]}, "structure_after_r2SCAN": {"cell_angstrom": [10.5, 10.5, 29.0], "elements": "Si Si O O Si O O Si O Si Si Si O O O O Si Si O O O O Si O O O O O Si O Si O O O O O Si O Si O Si O O O O O O O O O Si O Si Si Si Si O Si O O O O O Si Si O O O O O O Si O Hf O Hf O O O O O O O O O Hf O Hf Hf O O O O O O Hf Hf O Hf Hf O O O O O O Hf Hf O Hf Hf Hf O O Hf O Hf O O Hf O Hf O O Hf Hf O Hf O O O O O O Hf O O O O Hf O Hf O O Ca O Na O O Ca Ca O Ca Na O O Ca O Ca", "tags": "011000010001101000101101010110100101011010111000000101110001111011010101222121111121211212211212111121122221112122212222222212112221112211221111111111111111111", "positions_angstrom": [[4.136, 7.156, 6.581], [7.82, 0.004, 13.009], [7.591, 3.547, 11.495], [8.192, 3.64, 8.899], [0.783, 10.255, 6.233], [3.46, 0.611, 9.265], [5.888, 6.121, 8.799], [7.084, 7.687, 13.106], [10.328, 5.417, 8.178], [1.398, 2.364, 6.726], [1.23, 7.497, 6.152], [6.069, 5.794, 17.771], [9.34, 10.275, 12.714], [1.045, 3.868, 6.302], [2.8, 2.803, 10.493], [9.166, 0.664, 9.098], [3.33, 0.616, 7.657], [4.938, 7.411, 9.196], [5.623, 7.157, 13.516], [4.761, 0.127, 7.118], [7.021, 3.183, 15.252], [7.619, 6.997, 11.718], [5.347, 4.935, 7.777], [3.152, 0.302, 11.797], [4.253, 4.158, 8.686], [9.25, 3.43, 17.099], [7.31, 9.97, 7.334], [1.36, 6.693, 10.149], [9.051, 6.766, 11.071], [4.71, 5.647, 6.462], [8.749, 3.764, 10.408], [0.608, 2.029, 8.107], [0.932, 1.259, 5.597], [1.116, 0.696, 10.28], [3.703, 7.352, 8.14], [4.323, 4.879, 11.217], [5.804, 9.42, 7.402], [5.39, 2.531, 10.506], [8.284, 10.308, 15.95], [8.168, 1.87, 6.952], [10.456, 1.541, 9.525], [9.794, 10.191, 6.829], [7.473, 0.304, 14.639], [7.088, 1.098, 12.06], [1.648, 5.606, 12.689], [0.265, 6.257, 5.708], [1.03, 7.616, 7.781], [5.348, 8.243, 6.334], [2.071, 10.156, 7.251], [5.714, 8.797, 8.906], [7.937, 3.423, 7.326], [9.995, 2.73, 10.502], [8.584, 0.428, 7.576], [2.681, 1.206, 10.608], [4.199, 3.668, 10.256], [1.27, 6.899, 11.812], [6.418, 3.913, 7.149], [10.377, 4.962, 6.615], [2.784, 7.264, 5.724], [4.272, 7.719, 10.606], [2.05, 8.25, 12.14], [9.336, 5.217, 10.744], [9.749, 9.804, 15.436], [0.256, 6.779, 8.946], [6.384, 2.499, 11.786], [10.189, 7.214, 12.13], [2.973, 2.084, 7.028], [9.446, 7.481, 9.622], [0.846, 8.879, 5.382], [7.71, 8.95, 16.711], [8.918, 4.305, 6.371], [5.55, 2.762, 14.75], [2.906, 0.53, 23.392], [9.526, 7.528, 21.929], [5.392, 2.279, 21.629], [3.147, 5.581, 19.409], [5.39, 5.778, 21.636], [3.98, 7.538, 19.77], [1.716, 3.95, 19.54], [1.9, 5.73, 17.834], [4.934, 1.433, 15.402], [9.265, 6.115, 17.502], [0.141, 9.277, 21.636], [4.266, 4.032, 19.857], [0.139, 5.779, 21.642], [8.334, 5.899, 19.34], [2.908, 5.991, 15.079], [1.613, 2.279, 23.021], [3.536, 0.176, 16.082], [8.155, 4.027, 23.397], [8.116, 2.284, 21.433], [4.584, 9.405, 17.305], [0.627, 2.143, 18.201], [2.869, 2.286, 21.437], [6.704, 10.034, 19.123], [9.526, 4.028, 21.926], [2.52, 2.068, 19.156], [1.611, 0.482, 15.512], [8.113, 4.587, 16.099], [0.395, 4.241, 17.99], [5.391, 9.278, 21.633], [-0.267, 8.962, 17.748], [9.493, 4.275, 19.673], [2.867, 9.276, 21.44], [2.904, 4.028, 23.395], [8.113, 5.777, 21.44], [1.612, 5.777, 23.025], [0.424, 0.324, 17.104], [9.553, 0.332, 19.779], [8.56, 9.358, 19.007], [1.612, 9.277, 23.024], [9.372, 7.664, 15.991], [8.155, 0.531, 23.387], [8.153, 7.528, 23.399], [6.861, 9.277, 23.021], [9.258, 7.587, 19.828], [9.529, 0.529, 21.92], [5.714, 4.027, 23.446], [2.864, 5.777, 21.439], [6.863, 2.279, 23.017], [2.904, 7.527, 23.394], [4.279, 0.529, 21.922], [5.716, 0.53, 23.447], [0.464, 4.027, 23.453], [0.984, 5.715, 14.612], [6.861, 5.777, 23.024], [6.596, 6.085, 16.269], [3.178, 4.551, 16.429], [0.466, 0.529, 23.447], [0.463, 7.53, 23.456], [5.713, 7.529, 23.449], [4.532, 3.976, 15.094], [2.179, 0.137, 18.086], [1.233, 4.15, 15.965], [4.275, 4.028, 21.921], [8.115, 9.274, 21.438], [6.605, 6.936, 18.797], [4.148, 0.66, 19.757], [0.141, 2.28, 21.633], [4.276, 7.526, 21.923], [3.41, 2.731, 17.534], [4.889, 9.375, 19.212], [0.611, 7.596, 15.059], [4.473, 5.613, 17.717], [2.475, 8.87, 9.948], [6.786, 9.245, 12.685], [5.493, 2.561, 18.744], [8.688, 0.752, 17.207], [6.976, 4.485, 18.211], [0.758, 9.676, 13.676], [4.229, 5.404, 13.252], [8.059, 7.724, 14.381], [8.7, 2.229, 18.986], [1.414, 8.907, 19.532], [9.454, 5.545, 14.988], [5.538, 2.881, 13.111], [4.342, 9.052, 12.57], [3.884, 9.372, 14.735], [5.627, 8.146, 15.671]]}, "run_times": ["melt and quench of 2 cells with the learned potential PET-MAD, 64 runs (159 atoms): 2,047 to 5,089 s each on 4 vCPUs (AMD EPYC, Intel Xeon).", "r²SCAN relaxation, 128 runs (159 atoms): 94 to 1,174 s each on 16 vCPUs (AMD EPYC, Intel Xeon).", "HSE06 single point, 4 runs (159 atoms): 416 to 817 s each on 16 vCPUs (AMD EPYC, Intel Xeon)."]}